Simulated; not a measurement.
{"formula": "Sr4Hf3SnO12", "space_group": "P-1", "property": "point defect", "of": {"defect": "Al on Sn's site"}, "method": {"name": "HSE06 supercell at one k-point, with the atoms held where r²SCAN left them after a search in PBEsol, and corrected for its size", "program": "VASP 6.6.1, with our DFT code for the band gap and the permittivities, and pydefect 0.10.1 for the correction", "known_error": "Only two deep acceptors' levels were checked, which were 0.06 and 0.13 eV deeper than measured; it binds localised holes less deeply than our study in r²SCAN, by up to 2 eV in the widest gaps."}, "notes": ["Charges from +3 to −1 were calculated, in a supercell of 80 atoms whose images lie 11.5 Å apart. There, at one mean-value k-point, away from Γ, VASP relaxed 17 defect structures with PBEsol, and then, with r²SCAN, the best at each charge that the defect held. A relaxation stops, often at its first step in the second functional, once it is predicted to gain under 4 meV more in the first or 8 meV in the second, and that gain is counted. One that runs out of steps may have up to 50 meV left. The size correction (after Kumagai and Oba) uses a static permittivity of 23 to 28 by axis.", "Only the nearest neighbours are listed, so longer bonds may be left out.", "The remaining notes are on the crystal's structure and ground state.", "The gap in r²SCAN is typically 20 to 30% too narrow, by our tests."], "caution": "Some of these results are doubtful; see the notes after them.", "values": {"host_band_gap_eV": 5.93, "stable_charges": null, "transition_levels": null}, "structure": {"cell": {"a": 5.757, "b": 5.779, "c": 8.146, "alpha": 90.03, "beta": 90.02, "gamma": 90.03}, "sites": [["Sr", "2i", 0.0061, 0.5249, 0.2511], ["Sr", "2i", 0.4955, 0.0256, 0.2514], ["Hf", "1a", 0, 0, 0], ["Hf", "1b", 0, 0, 0.5], ["Hf", "1e", 0.5, 0.5, 0], ["Sn", "1h", 0.5, 0.5, 0.5], ["O", "2i", 0.0668, 0.0145, 0.7498], ["O", "2i", 0.215, 0.285, 0.035], ["O", "2i", 0.2227, 0.2787, 0.4638], ["O", "2i", 0.2792, 0.7775, 0.4647], ["O", "2i", 0.2851, 0.7848, 0.0346], ["O", "2i", 0.4323, 0.5134, 0.749]], "relaxed_in": "r²SCAN", "starting_structure": "a guess, made by putting other elements into another crystal's structure, and relaxing or resizing it with learned potentials"}, "ground_state": {"method": "r²SCAN", "program": "our DFT code", "energy_above_hull_meV_per_atom": 0, "magnetic_order": "none"}, "notes_on_the_results": {"notes": ["VASP then ran HSE06 on five of the defect's structures and on the perfect cell, with the atoms held. Those are the states that were stable in r²SCAN or might become so, and the hybrid hasn't tested any other charge. The valence-band top is the perfect cell's highest level, moved by r²SCAN's step from its k-point to the true top, and the gap of 5.9 eV is HSE06's by our DFT code. These values leave out spin–orbit coupling, which hardly changes the ground state's gap.", "The study in r²SCAN has these doubts. At a charge of +2 the last hole lies on the host, is repelled by the defect, and is bound by less than the valence-band top moves from r²SCAN to HSE06, so that charge isn't counted. At a charge of +1, but for the move of the valence-band top to HSE06's, holes are bound hardly more deeply than in the perfect crystal, if at all, and may lie on the host. So that charge isn't counted. By this method a hole also traps itself in the perfect crystal, by 0.52 eV, so no more than the rest of its depth binds it to the defect. Whether a charge more positive than 0 is stable isn't known, since that turns on an energy that this method can't give. The hybrid ran only on its structures, so a level beside a charge of +1 isn't settled here either.", "A charge of +2 isn't counted, since in r²SCAN the last carrier at +2 lies on the host, and is repelled by the defect.", "As the Fermi level rises through the gap, the defect's charge seems to go from +2 to −1. (+2/−1) isn't settled, and came out 0.79 eV above the valence-band top and 5.14 eV below the conduction-band bottom. It takes more than one electron at once (negative U), and there the charge +1 lies 0.60 eV higher and 0 lies 0.05 eV higher.", "Counting from the valence-band top, the study from r²SCAN's energies, in the same gap, has (+2/+1) at 0.68 eV; (+1/0) unsettled at 0.81 eV; (0/−1) at 1.08 eV. That study's energy at a charge of 0 isn't plain r²SCAN's, whose self-interaction tends to spread a carrier. The trapped hole's energy is taken from its orbital, as calculated in the same structure without that carrier. Not all of that study's levels are settled.", "At a charge of −1, it has 6 O at 1.98 Å, where Sn had 6 O at 2.07 Å. At a charge of +2, with one unpaired electron and 37% of the atoms' spin on one O, it has 6 O at 1.80 to 2.08 Å, where Sn had 6 O at 2.07 Å, and lies 0.3 Å off the site, and one O atom has moved 1.0 Å off its site, and two O have formed a bond of 1.49 Å.", "At a charge of +2, HSE06 leaves a force of 1.0 eV/Å, net of any in the perfect cell, on an atom, so that state might gain up to some tenths of an eV by relaxing. With self-interaction taken out, the study in r²SCAN traps a hole 1.08 eV from the valence-band top, at a charge of 0. Methods can differ by half an eV or more on such a carrier, even on one structure.", "HSE06 often makes so wide a gap too narrow, by a few tenths of an eV or, in the widest, by over 2 eV, so levels may lie further from one edge or both than is given, and one just inside the true gap may be missed."]}, "run_times": {"this_property": ["Our DFT code, r²SCAN single point (20 atoms, 36 k-points): 15 s on 4 vCPUs (Intel Xeon).", "Our DFT code, HSE06 single point with band energies (20 atoms, 24 k-points, bands at 2 k-points): 1.9 min on 16 vCPUs (AMD EPYC).", "Our DFT code, r²SCAN single point with band energies (20 atoms, 64 k-points, bands at 4 k-points): 11 s on 16 vCPUs (AMD EPYC).", "Our DFT code, r²SCAN DFPT Γ-point phonons, permittivity and Born charges with their ground state (20 atoms, 36 k-points, further k-points of its own for the field's response): 65 s on 16 vCPUs (AMD EPYC).", "pydefect, finite-size charge corrections, 29 runs: 2 to 4 s each on 4 vCPUs, summing to 79 s.", "Its runs, timed or not, include those on the perfect crystal, and the semilocal search for the defect's structures."]}}